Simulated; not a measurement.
{"formula": "GaP", "space_group": "F-43m", "property": "relaxed structure and ground state", "method": {"name": "BLYP", "program": "dft", "in_general": "The crystal is relaxed with density functional theory in a plane-wave PAW code, using BLYP, a GGA functional, with spin. DFT starts from a learned potential's guess (PET-MAD or PET-OMat) where that lies near the starting structure, and from the starting structure too where the guess goes far. A few collinear magnetic orders are tried wherever a moment survives, and the relaxation keeps the starting symmetry unless such an order lowers it. All this is at 0 K, for perfectly ordered crystals, without zero-point energy, spin–orbit coupling, a Hubbard U or long-range dispersion forces."}, "values": {"volume_Å3_per_atom": 21.92, "density_g_per_cm3": 3.81, "formation_energy_eV_per_atom": -0.453, "band_gap_eV": 1.04, "least_direct_gap_eV": 1.04, "magnetic_order": "none"}, "structure": {"cell": {"a": 5.597}, "sites": [["Ga", "4a", 0, 0, 0], ["P", "4c", 0.25, 0.25, 0.25]], "relaxed_in": "BLYP", "starting_structure": "a measured one from the Crystallography Open Database", "before_relaxation": {"space_group": "F-43m", "cell": {"a": 5.45}, "sites": [["Ga", "4a", 0, 0, 0], ["P", "4c", 0.25, 0.25, 0.25]]}}, "measured": ["Measured at an unlisted temperature: a = 5.450 Å (Wyckoff, Crystal Structures, volume 1, 1963; COD 9008846). The relaxed volume is 8.3% larger."], "notes_on_the_results": {"notes": ["Relaxed GaP: space group F-43m, 2 atoms in the primitive cell, 21.92 Å³ per atom, 3.81 g/cm³", "Neighbours: Ga has 4 P at 2.42 Å [GaP₄ tetrahedron]. P has 4 Ga at 2.42 Å. The shortest Ga–Ga distance is 3.96 Å.", "Formation energy: −0.453 eV per atom, from α-Ga (space group Cmce) and black P (space group Cmce; measured enthalpies start from red P or else from white P, which lies higher).", "Magnetism: no moments survive from a start with parallel spins.", "Band gap (BLYP): 1.04 eV, direct, at Γ."]}, "run_times": {"this_calculation": ["BLYP single point, 2 runs (2 atoms): 1 s (1,024 k-points) and 2 s (6×6×6 k-mesh, spin-polarised) on 4 vCPUs (Intel Xeon).", "BLYP relaxation (2 atoms, 6×6×6 k-mesh, 5 steps): 3 s on 4 vCPUs (Intel Xeon).", "BLYP single point with band energies, 2 runs (2 atoms, 6×6×6 k-mesh): 1 s (bands at 68 k-points) and 1 s (bands at 2 k-points) on 4 vCPUs (Intel Xeon).", "Together these used 32 vCPU-seconds."]}}